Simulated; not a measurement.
{"formula": "Ti3MoPt", "space_group": "Cmcm", "property": "orbital make-up of the electronic states", "method": {"name": "r²SCAN, with Löwdin's projections of the states", "program": "our DFT code", "known_error": "In our tests on 61 crystals, our DFT code and VASP agreed within 0.05 eV on a centre and 1 point on a share nine times in ten, but another choice of orbitals often changes a share by 10 to 60% of itself, and typically moves a centre by 0.1 eV, or by 0.3 for an early metal's d and 0.7 for a metal's p."}, "notes": ["Our DFT code projects the states on free atoms' orbitals, made orthogonal by Löwdin's method, and our own script averages over energy, so counts and shares are approximate.", "A shell's centre is the mean energy of the middle 80% of its filled states, over all its element's atoms, and its marks are the means around their 10% and 90% points. Its count includes its share of the bonds, so a formally empty shell has one too.", "Energies are from the Fermi level, and states are counted down to −12 eV, or −17 for Ti 3d and Mo 4d. A shell may have gaps between its marks, so its centre is a mean and needn't be a level. Weight in a distant band can pull a mark far out, and the centre too.", "Densities of states are of both spins, and are converged to about 5%, except beside narrow peaks and in dips. Those at the Fermi level are averaged over about 0.1 eV, so beside a steep edge they take in its tail.", "The rest of the states lies in shells that aren't named, such as most elements' outer s, or in no orbital, as between the atoms. Most metals' empty p shells aren't projected on, so their neighbours' counts and shares take in part of that weight.", "These states are calculated without spin–orbit coupling, which would split Pt 5d."], "structure": {"cell": {"a": 4.429, "b": 15.888, "c": 4.43}, "sites": [["Ti", "4c", 0, 0.0545, 0.25], ["Ti", "4c", 0, 0.2498, 0.25], ["Ti", "4c", 0, 0.4446, 0.25], ["Mo", "4c", 0, 0.8491, 0.25], ["Pt", "4c", 0, 0.65, 0.25]], "relaxed_in": "r²SCAN", "starting_structure": "a calculated one from the Alexandria database"}, "values": {"filled_shells": {"Ti 3d": {"electrons_per_atom": 2.9, "centre_eV": -1.56, "lower_mark_eV": -4.5, "upper_mark_eV": -0.3}, "Mo 4d": {"electrons_per_atom": 5.7, "centre_eV": -1.63, "lower_mark_eV": -4.2, "upper_mark_eV": -0.6}, "Pt 5d": {"electrons_per_atom": 8.8, "centre_eV": -4.51, "lower_mark_eV": -5.0, "upper_mark_eV": -3.0}}, "states_at_the_fermi_level_per_eV_per_atom": 0.62, "mean_states_per_eV_per_atom_in_ranges_from_the_fermi_level": {"−1.5 to 0 eV": 1.31, "−0.3 to 0 eV": 0.91, "0 to 0.3 eV": 0.49, "0 to 1.5 eV": 0.86}, "shares_at_the_fermi_level_percent": {"Ti 3d": 65, "Mo 4d": 11, "Pt 5d": 3, "the rest": 21}, "states_at_the_fermi_level_per_eV_per_atom_of_its_element": {"Ti 3d": 0.66, "Mo 4d": 0.33, "Pt 5d": 0.1}}, "ground_state": {"method": "r²SCAN", "program": "our DFT code", "energy_above_hull_meV_per_atom": 19, "magnetic_order": "none"}, "notes_on_the_results": {"notes": ["Within 1.5 eV of the Fermi level the density of states, per eV and atom and averaged over about 0.1 eV, is highest (1.78) at −1.15 eV. It stays above half of that from −1.63 to −0.18 eV, which reaches beyond those 1.5 eV. Within 1.5 eV of the Fermi level it is lowest (0.35) at +0.40 eV."]}, "run_times": {"this_property": ["Our DFT code, r²SCAN single point with density of states (10 atoms, 8×8×8 k-mesh, 3,840-point k-mesh for the density of states): 44 s on 16 vCPUs (AMD EPYC)."]}}